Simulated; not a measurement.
{"formula": "RhCu2Zn3", "space_group": "Cmmm", "property": "orbital make-up of the electronic states", "method": {"name": "r²SCAN, with Löwdin's projections of the states", "program": "our DFT code", "known_error": "In our tests on 61 crystals, our DFT code and VASP agreed within 0.05 eV on a centre and 1 point on a share nine times in ten, but another choice of orbitals often changes a share by 10 to 60% of itself, and typically moves a centre by 0.1 eV, or by 0.3 for an early metal's d and 0.7 for a metal's p."}, "notes": ["Our DFT code projects the states on free atoms' orbitals, made orthogonal by Löwdin's method, and our own script averages over energy, so counts and shares are approximate.", "A shell's centre is the mean energy of the middle 80% of its filled states, over all its element's atoms, and its marks are the means around their 10% and 90% points. Its count includes its share of the bonds, so a formally empty shell has one too.", "In our tests against measurement (in arXiv:1505.05245 and arXiv:2007.11150), r²SCAN put the d states of Zn and Cd 1.6 to 3.2 eV too high.", "Energies are from the Fermi level, and states are counted down to −12 eV, or −17 for Zn 3d. A shell may have gaps between its marks, so its centre is a mean and needn't be a level. Weight in a distant band can pull a mark far out, and the centre too.", "Densities of states are of both spins, and are converged to about 5%, except beside narrow peaks and in dips. Those at the Fermi level are averaged over about 0.1 eV, so beside a steep edge they take in its tail."], "caution": "Some of these results are doubtful; see the notes after them.", "values": {"filled_shells": {"Rh 4d": {"electrons_per_atom": 8.8, "centre_eV": -2.47, "lower_mark_eV": -5.2, "upper_mark_eV": -1.0}, "Cu 3d": {"electrons_per_atom": 9.8, "centre_eV": -3.42, "lower_mark_eV": -4.6, "upper_mark_eV": -2.5}, "Zn 3d": {"electrons_per_atom": 10.0, "centre_eV": -7.6, "lower_mark_eV": -8.0, "upper_mark_eV": -6.9}}, "states_at_the_fermi_level_per_eV_per_atom": 0.33, "mean_states_per_eV_per_atom_in_ranges_from_the_fermi_level": {"−1.5 to 0 eV": 0.43, "−0.3 to 0 eV": 0.29, "0 to 0.3 eV": 0.34, "0 to 1.5 eV": 0.29}, "shares_at_the_fermi_level_percent": {"Rh 4d": 32, "Cu 3d": 9, "Zn 3d": 2, "the rest": 58}, "states_at_the_fermi_level_per_eV_per_atom_of_its_element": {"Rh 4d": 0.64, "Cu 3d": 0.086, "Zn 3d": 0.012}}, "structure": {"cell": {"a": 3.933, "b": 11.832, "c": 6.607}, "sites": [["Rh", "4i", 0, 0.3397, 0], ["Cu", "2a", 0, 0, 0], ["Cu", "2d", 0, 0, 0.5], ["Cu", "4j", 0, 0.3357, 0.5], ["Zn", "4l", 0, 0.5, 0.2555], ["Zn", "8n", 0, 0.1685, 0.2521]], "relaxed_in": "r²SCAN", "starting_structure": "a calculated one from the Alexandria database"}, "ground_state": {"method": "r²SCAN", "program": "our DFT code", "energy_above_hull_meV_per_atom": 47, "magnetic_order": "none"}, "notes_on_the_results": {"notes": ["Within 1.5 eV of the Fermi level the density of states, per eV and atom and averaged over about 0.1 eV, is highest (0.70) at −1.25 eV. Within 1.5 eV of the Fermi level it is lowest (0.23) at the upper end of that range.", "The rest of the states lies in shells that aren't named, such as most elements' outer s, or in no orbital, as between the atoms. At the Fermi level it is so large that the named shells are a poor description. Most metals' empty p shells aren't projected on, so their neighbours' counts and shares take in part of that weight."]}, "run_times": {"this_property": ["Our DFT code, r²SCAN single point with density of states (12 atoms, 600 k-points, 3,240-point k-mesh for the density of states): 56 s on 16 vCPUs (AMD EPYC)."]}}